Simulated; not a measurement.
{"formula": "CaMgPd", "space_group": "P-62m", "property": "relaxed structure and formation energy", "method": {"name": "r²SCAN", "program": "dft", "known_error": "On alloys and other crystals with few anions or none in our tests, it missed measured formation enthalpies by 0.05 eV per atom and volumes by 1.5% on average. Its competing phases and elements may have used any of our builds. Put on one zero, their energies agreed within 0.13 meV per atom in nine of ten, but about one magnetic run in fifty ended in another state."}, "notes": ["A learned potential took the relaxation's first steps, and DFT finished it. No distortion of lower symmetry was looked for, except any that an order of spins or orbitals brings, so the crystal may be unstable against one.", "The hull is built from a list of measured and predicted phases of these elements, in the same method. Most of those were relaxed by a learned potential and then loosely by DFT, which in a few left the potential's cell as it was.", "In our tests the cohesive energies of 22 transition metals missed by 0.4 eV per atom on average, and a compound carries its elements' errors in proportion.", "The states at the Fermi level are averaged over about 0.1 eV.", "A label such as Pd1 counts that element's sites, in the structure's order.", "The formation energy is relative to fcc Ca, hcp Mg and fcc Pd (ferromagnetic in r²SCAN, unlike the real metal; the moments lower that metal by about 10 meV per Pd atom)."], "structure": {"cell": {"a": 7.37, "c": 4.265}, "sites": [["Ca", "3f", 0.4141, 0, 0], ["Mg", "3g", 0.7568, 0, 0.5], ["Pd", "1a", 0, 0, 0], ["Pd", "2d", "1/3", "2/3", 0.5]], "relaxed_in": "r²SCAN", "before_relaxation": {"source": "a calculated one from the Open Quantum Materials Database", "space_group": "P-62m", "cell": {"a": 7.347, "c": 4.255}, "sites": [["Ca", "3f", 0.4152, 0, 0], ["Mg", "3g", 0.7557, 0, 0.5], ["Pd", "1a", 0, 0, 0], ["Pd", "2d", "1/3", "2/3", 0.5]]}}, "values": {"formation_energy_eV_per_atom": -0.59, "energy_above_hull_meV_per_atom": 9, "cohesive_energy_eV_per_atom": 3.22, "band_gap_eV": 0.0, "states_at_fermi_level_per_eV_per_atom": 0.35, "unenhanced_sommerfeld_coefficient_mJ_per_K2_per_mol_of_atoms": 0.82, "density_g_per_cm3": 4.24, "volume_Å3_per_atom": 22.29, "magnetic_order": "none", "dimensions_of_bonding": 3, "is_polar": false, "nearest_neighbours_Å": {"Mg–Pd": 2.79, "Ca–Pd": 3.05}, "neighbours": {"Ca": "5 Pd (1 at 3.05 and 4 at 3.08 Å) and 6 Mg (2 at 3.31 and 4 at 3.41 Å)", "Mg": "4 Pd (2 at 2.79 and 2 at 2.85 Å), 2 Mg at 3.11 Å and 6 Ca (2 at 3.31 and 4 at 3.41 Å)", "Pd1": "6 Mg at 2.79 Å and 3 Ca at 3.05 Å", "Pd2": "3 Mg at 2.85 Å and 6 Ca at 3.08 Å"}, "shortest_distances_of_other_pairs_Å": {"Ca–Ca": 3.85}, "lowest_mixture_of_other_formulas": [{"formula": "Ca2Mg3Pd2", "space_group": "C2/m", "share_of_atoms": 0.583, "formation_energy_eV_per_atom": -0.521, "structure_is_from": "Alexandria"}, {"formula": "Ca2MgPd2", "space_group": "Immm", "share_of_atoms": 0.417, "formation_energy_eV_per_atom": -0.658, "structure_is_from": "the Materials Project"}], "energy_above_that_mixture_meV_per_atom": -13}, "notes_on_the_results": {"notes": ["The crystal lies 9 meV per atom above another structure of this formula, one from the Materials Project in space group Pnma. That structure has a formation energy of −0.600 eV per atom and 22.3 Å³ per atom, and is listed with 12 atoms in its primitive cell. On its own mesh of k-points, that structure's gap is zero in r²SCAN. The Materials Project or the COD lists a sample in that space group.", "No lower state came from starting with parallel spins."]}, "run_times": {"relaxation_and_ground_state": ["The learned potential PET-MAD, first guess at the structure, which DFT may not use (9 atoms): 19 s on 4 vCPUs (AMD EPYC).", "r²SCAN single point, 5 runs (9 atoms): from 11 s (225 k-points, light settings) to 23 s (588 k-points) on 4 vCPUs (AMD EPYC), summing to 80 s.", "r²SCAN relaxation (9 atoms, 225 k-points, 6 steps): 20 s on 4 vCPUs (AMD EPYC).", "r²SCAN relaxation (9 atoms, 588 k-points, 5 steps): 14 s on 16 vCPUs (AMD EPYC).", "r²SCAN single point with band energies (9 atoms, 243 k-points, bands at 120 k-points): 11 s on 16 vCPUs (AMD EPYC).", "Together these used 15 vCPU-minutes."]}}